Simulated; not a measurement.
{"formula": "Ga3AlAs4", "space_group": "P-43m", "property": "a dopant's or impurity's charge states, levels and formation energy", "of": {"defect": "Zn on Ga's site"}, "series": ["Guests on Ga's site in Ga3AlAs4 (P-43m)", "Zn on Ga's site in different crystals"], "results": {"r²SCAN": {"method": {"name": "r²SCAN supercell at one k-point, searched from several starting structures in PBEsol, corrected for its size, and set against HSE06's band edges, with the energies of the states that are stable or nearly so from a larger supercell of 96 atoms at four k-points", "program": "VASP 6.6.1 for the supercells and the alignment of the band edges, and our DFT code for the host's permittivities, gap in HSE06 and competing phases, with our own scripts for the search, the relaxations and the size correction", "known_error": "As it's run here, 23 levels of single acceptors were 0.20 eV from measured ones on average, or 48% of their mean depth, and mostly too deep. It gave no value for 1 more, which may be the harder ones. The tests of the method as it's run here weren't blind: the calculation, and our rules for which values count, were refined after results on those cases had been seen, though nothing was fitted to them. With earlier builds and no larger supercell, a blind test missed our pass mark on 15 acceptors, whose depths were 0.20 eV from measured ones on average (75% of the mean depth), and mostly too large. Formation energies were checked only for 8 interstitial 3d metals in Si, and were 0.43 eV (16%) from measured ones on average, and mostly too low.", "formation_energies": "They are VASP's, all shifted by under 0.01 eV, which is our DFT code's difference from it on single points at a charge of −1, each with its own elements. That is because VASP's PAW files here are lighter."}, "values": {"host_band_gap_in_HSE06_eV": 1.67, "stable_charges": [0, -1], "transition_levels": [{"charges": "0/-1", "rests_on": "a hydrogen-like model with r²SCAN's band mass", "above_valence_band_eV": 0.04, "below_conduction_band_eV": 1.63, "kind": "shallow acceptor"}], "formation_energy_with_fermi_level_at_valence_band_top_eV": {"0": 0.64, "-1": 0.68}, "formation_energy_with_fermi_level_in_mid_gap_eV": -0.16, "growth_for_these_energies": {"favours_the_defect": "most", "chemical_potentials_from_elements_at_0_K_eV": {"Zn": -0.22, "Ga": -0.68}, "in_equilibrium_with": ["solid Zn₃As₂ from the Materials Project", "solid ZnAs₂ from the Materials Project", "solid GaAs from the Materials Project"]}}, "bader_charges": {"method": "Bader's partition of r²SCAN's density in our DFT code, on VASP's structures and spins, in units of e. They are usually much smaller than formal charges.", "by_the_cell's_charge": {"−1": {"guest": 0.58, "atom_that_it_replaces": 0.77, "nearest_neighbours": [{"element": "As", "count": 4, "mean_charge": -1.14, "in_the_perfect_crystal": -1.1}]}}}, "second_code": {"method": "Our DFT code repeated the stable states in r²SCAN as single points on VASP's structures and spins, with its own PAW files and its own energies of the elements. It then searched each for a lower electronic state, with the spin free and the atoms held. The structures, the band edges, any change in a larger supercell and any hydrogen-like estimate are taken from the first calculation, so those aren't checked.", "formation_energy_from_the_elements_in_mid_gap": {"VASP_eV": 0.31, "dft_eV": 0.3, "difference_as_percent": -1.3}, "search_by_charge": {"−1": "It found no state more than 0.05 eV lower."}}}, "HSE06": {"method": {"name": "HSE06 supercell at one k-point, with the atoms relaxed from where r²SCAN left them after a search in PBEsol, and corrected for its size, with r²SCAN's changes of energy in a larger supercell of 96 atoms at four k-points", "program": "Our DFT code, after the semilocal runs in VASP 6.6.1, with our own scripts for the search, the relaxations and the size correction", "known_error": "As it's run here, 22 levels of single acceptors were 0.12 eV from measured ones on average, or 29% of their mean depth. It gave no value for 2 more, which may be the harder ones. The tests of the method as it's run here weren't blind: the calculation, and our rules for which values count, were refined after results on those cases had been seen, though nothing was fitted to them."}, "values": {"host_band_gap_eV": 1.67, "stable_charges": [0, -1], "transition_levels": [{"charges": "0/-1", "rests_on": "a hydrogen-like model with r²SCAN's band mass", "above_valence_band_eV": 0.04, "below_conduction_band_eV": 1.63, "kind": "shallow acceptor"}]}}, "DD-RSH-CAM": {"method": {"name": "DD-RSH-CAM supercell at one k-point, with the atoms relaxed from where r²SCAN left them after a search in PBEsol, and corrected for its size, with r²SCAN's changes of energy in a larger supercell of 96 atoms at four k-points", "program": "Our DFT code, after the semilocal runs in VASP 6.6.1, with our own scripts for the search, the relaxations and the size correction", "known_error": "As it's run here, 20 levels of single acceptors were 0.53 eV from measured ones on average, or 122% of their mean depth, and mostly too deep. We count that as a miss. It gave no value for 4 more, which may be the harder ones. The tests of the method as it's run here weren't blind: the calculation, and our rules for which values count, were refined after results on those cases had been seen, though nothing was fitted to them."}, "values": {"host_band_gap_eV": 1.89, "stable_charges": [0, -1], "transition_levels": [{"charges": "0/-1", "rests_on": "a hydrogen-like model with r²SCAN's band mass", "above_valence_band_eV": 0.04, "below_conduction_band_eV": 1.85, "kind": "shallow acceptor"}]}}}, "agreement": "The functionals r²SCAN, HSE06 and DD-RSH-CAM agree that this defect can turn negative (an acceptor level), and that it is stable at a charge of 0 and −1. A level counts here however deep it is, and needn't dope the crystal. The one level that can be compared is (0/−1): r²SCAN, HSE06 and DD-RSH-CAM make it shallow by the same hydrogen-like model, and differ by under 1% of the gap. These results aren't independent: the hybrids start from r²SCAN's structures and spins, or from each other's, and try no other charge, and r²SCAN takes HSE06's band edges.", "formation_energy_from_the_elements_in_mid_gap": {"about": "The guest comes from its element at 0 K, and any atom that it replaces returns to its own, so no compound limits their chemical potentials. The Fermi level is in the middle of HSE06's gap, and each method has its own lowest charge there. The elements have r²SCAN's structures and magnetic orders in each method, but for weak moments and moves worth under 0.05 eV, and any change that r²SCAN found in a larger supercell is added in each. Unless it's noted otherwise, the r²SCAN and rev-vdW-DF2 values are VASP's, shifted by our DFT code's difference from it on single points in r²SCAN. The HSE06 value comes from the same code and supercells as its levels, with no dispersion forces. The rev-vdW-DF2 value comes from single points in VASP on r²SCAN's structures and spins, at each charge within 0.5 eV of the lowest in r²SCAN. HSE06's and rev-vdW-DF2's formation energies haven't been checked against measurements.", "r²SCAN": {"program": "VASP, shifted towards our DFT code", "charge": -1, "energy_eV": 0.3}, "HSE06": {"program": "our DFT code", "charge": -1, "energy_eV": 0.36, "by_charge_with_fermi_level_at_valence_band_top_eV": {"−1": 1.2}}, "rev-vdW-DF2": {"program": "VASP, shifted towards our DFT code", "charge": -1, "energy_eV": 0.26}, "agreement": {"on_the_sign": "they agree", "spread_eV": 0.1, "spread_as_percent_of_the_mean_size": 33}}, "explaining_quantities": {"about": "These are for the first supercell, and the charges that came out stable, except those whose energy is only an estimate. Each functional relaxes from the last one's structure, and stops once it's predicted to gain under 8 meV more (16 in r²SCAN, after its first step), so distances may be a few hundredths of an Å off its own minimum, or still the last one's. One k-point can split bonds that should be equal, by as much as 6% for a soft centre in a narrow gap, and so a splitting of that size doesn't show a real distortion. A guest's move off its site may be false too. Orbitals are Kohn–Sham ones at the supercell's one k-point, which misses the band edges, and count from that functional's own valence-band top with no correction for the cell's charge, so they aren't transition levels. The nearest atoms needn't all be bonded.", "host_band_edges_on_r²SCAN's_structure_with_the_mean_potentials_aligned": {"r²SCAN": {"valence_band_top_eV": 0.0, "conduction_band_bottom_eV": 1.28}, "HSE06": {"valence_band_top_eV": -0.18, "conduction_band_bottom_eV": 1.49}}, "host_static_permittivity_in_r²SCAN_principal_values": [12.6, 12.6, 12.6], "r²SCAN": {"moments_and_shares": "within VASP's atomic spheres", "nearest_atoms_of_the_replaced_atom_Å": {"As": [2.46, 2.46, 2.46, 2.46]}, "by_charge": {"-1": {"no_atom_moved_in_this_functional": true, "nearest_atoms_Å": {"As": [2.43, 2.43, 2.43, 2.43]}, "guest_off_its_site_Å": 0.0, "largest_move_of_a_host_atom_Å": 0.05, "the_cell's_moment_μB": 0, "highest_filled_orbital": {"eV": -0.46, "percent_on_the_guest": 5}, "lowest_empty_orbital": {"eV": 1.99, "percent_on_the_guest": 1}}}}, "HSE06": {"moments_and_shares": "Hirshfeld's and Voronoi's, in our DFT code", "nearest_atoms_of_the_replaced_atom_Å": {"As": [2.46, 2.46, 2.46, 2.46]}, "by_charge": {"-1": {"nearest_atoms_Å": {"As": [2.45, 2.45, 2.45, 2.45]}, "guest_off_its_site_Å": 0.0, "largest_move_of_a_host_atom_Å": 0.04, "the_cell's_moment_μB": 0, "highest_filled_orbital": {"eV": -0.5, "percent_on_the_guest": 5}, "lowest_empty_orbital": {"eV": 2.33, "percent_on_the_guest": 1}}}}, "DD-RSH-CAM": {"moments_and_shares": "Hirshfeld's and Voronoi's, in our DFT code", "nearest_atoms_of_the_replaced_atom_Å": {"As": [2.46, 2.46, 2.46, 2.46]}, "by_charge": {"-1": {"nearest_atoms_Å": {"As": [2.46, 2.46, 2.46, 2.46]}, "guest_off_its_site_Å": 0.0, "largest_move_of_a_host_atom_Å": 0.04, "the_cell's_moment_μB": 0, "highest_filled_orbital": {"eV": -0.48, "percent_on_the_guest": 4}, "lowest_empty_orbital": {"eV": 2.37, "percent_on_the_guest": 1}}}}}, "structure": {"host": {"relaxed_in": "r²SCAN", "relaxed_by": "our DFT code", "cell": {"a": 5.671}, "sites": [["Ga", "3c", 0, 0.5, 0.5], ["Al", "1a", 0, 0, 0], ["As", "4e", 0.2498, 0.2498, 0.2498]], "starting_structure": "an ordered model of a disordered alloy, made by putting other elements into a structure from the Materials Project or the Crystallography Open Database and relaxing it with the learned potential PET-OMat"}, "defect_in_r²SCAN": {"supercell_vectors_Å": [[-5.671, -5.671, 5.671], [-5.671, 5.671, 5.671], [-5.671, 0.0, -11.342]], "the_16_nearest_atoms_from_the_guest_by_charge_Å": {"-1": [["As", 1.39, -1.41, -1.4], ["As", -1.39, 1.4, -1.4], ["As", 1.39, 1.4, 1.41], ["As", -1.39, -1.41, 1.4], ["Ga", 2.82, 2.82, 0.03], ["Ga", -2.82, 2.82, -0.02], ["Ga", 2.82, -0.04, -2.82], ["Ga", 2.82, 0.02, 2.82], ["Ga", -2.82, 0.02, -2.82], ["Ga", -2.82, -0.04, 2.82], ["Al", -0.02, 2.83, -2.82], ["Al", 0.02, 2.83, 2.83], ["Ga", 2.82, -2.84, -0.03], ["Ga", -2.83, -2.84, 0.04], ["Al", 0.03, -2.84, -2.83], ["Al", -0.04, -2.84, 2.83]]}}}, "notes": {"on all the methods": ["Charges from +1 to −1 were calculated, in a supercell of 48 atoms whose images lie 9.8 Å apart. There, at one mean-value k-point, away from Γ, VASP relaxed 13 defect structures with PBEsol, and then, with r²SCAN, the best at each charge that the defect held. A relaxation stops, often at its first step in the second functional, once it is predicted to gain under 4 meV more in the first or 8 meV in the second (16 after its first step), and that gain is counted. One that runs out of steps may have up to 50 meV left. The size correction (after Kumagai and Oba) uses a static permittivity of 12.6. Of the structures in PBEsol, 4 began from random distortions, at a charge of −1. Where PBEsol left other forms near the best there, the lowest few were relaxed in r²SCAN too. That stage found no clearly lower state that is counted.", "Only the nearest neighbours are listed, so longer bonds may be left out.", "Every value leaves out spin–orbit coupling, which in r²SCAN narrows the host's gap by 0.10 eV (8%).", "The host was relaxed with its symmetry kept. On a coarser k-mesh that both codes took, VASP's gap with the supercell's PAW files differs from our DFT code's in HSE06 by −0.017 eV (−1.0%), and in DD-RSH-CAM by −0.084 eV (−4.5%). The conduction-band bottom is set by our DFT code's gap, so depths below it from VASP's cells would change by as much against VASP's own.", "DD-RSH-CAM's share of exact exchange comes from the electronic permittivity in r²SCAN, and wasn't made self-consistent. Fitted to the screening in the random-phase approximation on r²SCAN's bands, its inverse range is 1.20 Å⁻¹.", "The search can still miss a lower structure. In 91 settled defects of a random sample, twelve further random starting structures at each charge that they held lowered the least energy at some Fermi level by over 0.1 eV in 11, in r²SCAN's first supercell. The median of those falls was 0.4 eV (17% of the gap), and the largest 1.9 eV. Counting unstable charges too, 27 of 424 states fell by over 0.1 eV. This record's values include no such further random structures.", "To scale any error here, 0.1 eV is 6% of this crystal's gap in HSE06. The tests and other runs of ours that the methods' notes cite mostly used earlier builds of the programs."], "on r²SCAN": ["Aligned by the mean electrostatic potential, HSE06's valence-band top lies 0.18 eV below r²SCAN's, and its conduction-band bottom 0.21 eV above r²SCAN's, whose gap is 1.28 eV with the supercell's settings. Unless it is said below, a deep level stays put while those edges move, so its depth changes by that edge's shift.", "With r²SCAN, VASP also relaxed the states that are stable or nearly so in a larger supercell, of 96 atoms whose images lie 13.9 Å apart, and corrected them likewise. That changed their energies by 0.00 eV at −1. In that cell they and the perfect crystal were last relaxed with four k-points in place of one, which by itself changed their energies by up to 0.01 eV. The results include those changes, while the structures are the first cell's. Any other charge takes the change of the nearest one that was repeated. Counting from the valence-band top, the first cell alone gave (0/−1) shallow, about 0.043 eV from the valence-band top by a hydrogen-like model.", "The level (0/−1) is shallow: no deeper state of its hole was found by a search that began in PBEsol, and a hydrogen-like model with a calculated band mass of 0.5 free-electron masses binds it by roughly 0.043 eV.", "At a charge of −1, it has 4 As at 2.43 Å, where Ga had 4 As at 2.46 Å.", "These energies put the crystal 3 meV per atom above its competing phases of other formulas, which is within the functional's error, so it is taken as level with them, which narrows the chemical potentials' range or fixes them.", "With the Fermi level less than 0.99 eV below the conduction-band bottom its energy is below zero, so it would form until it had pushed the Fermi level back.", "The chemical potentials rest on energies at 0 K in r²SCAN, by our DFT code, of the elements, the host and any competing phases, each relaxed within its symmetry and searched for lower magnetic states in small cells. Those phases were picked from lists of known and predicted crystals by earlier calculations and learned potentials' estimates, so one may have been missed. Unmeasured cells that seem to be only the host with a little of the guest weren't counted."], "on HSE06": ["Our DFT code then relaxed the perfect cell and two of the defect's structures in HSE06, on the same lattice. The perfect cell's atoms hardly moved. The valence-band top and the gap of 1.67 eV are HSE06's by our DFT code for the crystal's own cell, whose atoms were relaxed likewise, but on a k-mesh and with its symmetry kept. That hardly changed the gap.", "At each structure's end our DFT code searched for a lower electronic state, with the net spin free. The atoms were held in that search, so it can miss a state that is lower only once they have moved. For the states that count it found none more than 0.03 eV lower.", "With r²SCAN, VASP also relaxed the states that are stable or nearly so in a larger supercell, of 96 atoms whose images lie 13.9 Å apart, and corrected them likewise. That changed their energies by 0.00 eV at −1. In that cell they and the perfect crystal were last relaxed with four k-points in place of one, which by itself changed their energies by up to 0.01 eV. HSE06 wasn't run in that cell, and its energies at those charges are given the same changes. Any other charge takes the change of the nearest one that was repeated.", "As the Fermi level rises through the gap, the defect's charge goes from 0 to −1. (0/−1) is shallow: no deeper state of its hole was found, and a hydrogen-like model with a calculated band mass of 0.5 free-electron masses binds it by roughly 0.043 eV. No positive state was found to be stable in the gap.", "Counting from the valence-band top, the study from r²SCAN's energies, in the same gap, has (0/−1) shallow, about 0.043 eV from the valence-band top by a hydrogen-like model.", "At a charge of −1, it has 4 As at 2.45 Å, where Ga had 4 As at 2.46 Å.", "The defect's own relaxation in HSE06 gained 0.02 eV at 0 and 0.01 eV at −1.", "A shallow level's depth isn't the hybrid's own, since the model takes the mass and permittivity that the study in r²SCAN used."], "on DD-RSH-CAM": ["Our DFT code then relaxed the perfect cell and two of the defect's structures in DD-RSH-CAM, on the same lattice. The perfect cell's atoms moved by up to 0.01 Å, which gained 0.01 eV, and the defect's structures were given the same moves beforehand. The valence-band top and the gap of 1.89 eV are DD-RSH-CAM's by our DFT code for the crystal's own cell, whose atoms were relaxed likewise, but on a k-mesh and with its symmetry kept. That widened the gap by 0.01 eV. DD-RSH-CAM's share of exact exchange falls from 100% at short range to 9% at long range, which is the inverse of the crystal's electronic permittivity, and is half way between at 0.4 Å.", "At each structure's end our DFT code searched for a lower electronic state, with the net spin free. The atoms were held in that search, so it can miss a state that is lower only once they have moved. For the states that count it found none more than 0.03 eV lower.", "With r²SCAN, VASP also relaxed the states that are stable or nearly so in a larger supercell, of 96 atoms whose images lie 13.9 Å apart, and corrected them likewise. That changed their energies by 0.00 eV at −1. In that cell they and the perfect crystal were last relaxed with four k-points in place of one, which by itself changed their energies by up to 0.01 eV. DD-RSH-CAM wasn't run in that cell, and its energies at those charges are given the same changes. Any other charge takes the change of the nearest one that was repeated.", "As the Fermi level rises through the gap, the defect's charge goes from 0 to −1. (0/−1) is shallow: no deeper state of its hole was found, and a hydrogen-like model with a calculated band mass of 0.5 free-electron masses binds it by roughly 0.043 eV. No positive state was found to be stable in the gap.", "Counting from the valence-band top, the study from r²SCAN's energies, in HSE06's gap of 1.7 eV, has (0/−1) shallow, about 0.043 eV from the valence-band top by a hydrogen-like model.", "At a charge of −1, it has 4 As at 2.46 Å, where Ga had 4 As at 2.46 Å.", "The defect's own relaxation in DD-RSH-CAM gained 0.03 eV at 0 and 0.02 eV at −1.", "A shallow level's depth isn't the hybrid's own, since the model takes the mass and permittivity that the study in r²SCAN used."]}, "run_times": ["HSE06 single point, with a search for lower states, in our DFT code (48 atoms): 113 s on 8 vCPUs (AMD EPYC).", "HSE06 relaxation, with a search for lower states, in our DFT code, 3 runs (48 atoms): 70 to 303 s each on 8 vCPUs (AMD EPYC, Intel Xeon).", "HSE06 band edges of the host in our DFT code (8 atoms): 5 s on 16 vCPUs (AMD EPYC).", "HSE06 relaxation of the host's own cell in our DFT code (8 atoms): 14 s on 8 vCPUs (AMD EPYC).", "HSE06 band edges of the host in our DFT code (8 atoms): 12 s on 8 vCPUs (AMD EPYC).", "DD-RSH-CAM single point, with a search for lower states, in our DFT code (48 atoms): 141 s on 8 vCPUs (AMD EPYC).", "DD-RSH-CAM relaxation, with a search for lower states, in our DFT code, 3 runs (48 atoms): 105 to 548 s each on 8 vCPUs (AMD EPYC, Intel Xeon).", "DD-RSH-CAM band edges of the host in our DFT code (8 atoms): 8 s on 16 vCPUs (AMD EPYC).", "DD-RSH-CAM relaxation of the host's own cell in our DFT code (8 atoms): 29 s on 8 vCPUs (Intel Xeon).", "DD-RSH-CAM band edges of the host in our DFT code (8 atoms): 76 s on 8 vCPUs (Intel Xeon).", "HSE06 single point of a reference in our DFT code, 2 runs (2 to 4 atoms): 15 to 23 s each on 8 vCPUs (AMD EPYC).", "r²SCAN single point, with a search for lower states, in our DFT code, 2 runs (48 atoms): 27 to 85 s each on 8 vCPUs (AMD EPYC, Intel Xeon).", "r²SCAN single point of a reference in our DFT code, 2 runs (2 to 4 atoms): 4 s each on 8 vCPUs (AMD EPYC)."]}